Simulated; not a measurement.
{"formula": "Ti4NbZn3", "space_group": "Pmmm", "property": "plasma frequency and Fermi velocity", "method": {"name": "r²SCAN", "program": "The DFT code and BoltzTraP2 26.3.1", "known_error": "In our tests on 28 metals, its plasma frequencies missed the measured ones by 13% in the median and were mostly too high, most of all in the magnets Fe and FeSn, at 1.7 and 2.6 times the measured."}, "notes": ["BoltzTraP2 interpolated the bands from 980 irreducible k-points. The sums over the Fermi surface are at 300 K, without spin–orbit coupling. The plasma frequency is Drude's, unscreened. All electrons are taken to have one mean free path λ, which isn't calculated. Correlations that make electrons heavier are left out.", "These are the figures of the magnetic order that is given, and can change much with that order.", "The remaining notes are on the crystal's structure and ground state.", "r²SCAN can give a metal moments that are too large, or that the real one lacks, and can choose the wrong order."], "caution": "The crystal's structure or ground state is in some doubt; see the notes after the results.", "structure": {"cell": {"a": 2.918, "b": 3.607, "c": 12.1}, "sites": [["Ti", "2q", 0, 0, 0.133], ["Ti", "2q", 0, 0, 0.3797], ["Nb", "1f", 0.5, 0.5, 0], ["Zn", "1h", 0.5, 0.5, 0.5], ["Zn", "2t", 0.5, 0.5, 0.2546]], "relaxed_in": "r²SCAN", "starting_structure": "a calculated one from the Alexandria database"}, "values": {"plasma_frequency_eV": 3.01, "rms_fermi_velocity_1e5_m_per_s": 2.79, "resistivity_times_mean_free_path_1e-16_ohm_m2": 16.7, "lowest_plasma_frequency_eV": 2.15, "highest_plasma_frequency_eV": 3.65, "resistivity_times_mean_free_path_along_best_axis_1e-16_ohm_m2": 12.4, "resistivity_times_mean_free_path_along_worst_axis_1e-16_ohm_m2": 27.1}, "ground_state": {"method": "r²SCAN", "program": "dft", "energy_above_hull_meV_per_atom": 27, "magnetic_order": "antiferromagnetic", "kind_of_order_is_decided_in_this_method": false}, "notes_on_the_results": {"notes": ["The plasma frequency is 3.65 eV along a, 3.04 along b and 2.15 along c, with a root mean square of 3.01. On their own k-mesh, these sums have 0.71 states per eV and atom at the Fermi level.", "The resistivity times λ is 12.4 × 10⁻¹⁶ Ω m² along a, 16.0 along b and 27.1 along c, with a harmonic mean of 16.7.", "The remaining notes are on the crystal's structure and ground state.", "The crystal's relaxation began in space group P4/mmm with 8 atoms in the primitive cell, and didn't keep that symmetry.", "The magnetic order is undecided, since a start with parallel spins from this structure ends lower.", "Against the structure on which the magnetic orders were first compared, the lowest one's relaxation strains the crystal by up to 11.0%.", "Relaxed from the crystal's structure, a start with parallel spins ends as low or lower, so the magnetic order is in doubt."]}, "run_times": {"this_property": ["r²SCAN single point with band energies, 8 runs (16 atoms, 384 k-points, spin-polarised): from 46 s (bands at 66 k-points) to 81 s (bands at 320 k-points) on 16 vCPUs (AMD EPYC), summing to 9.2 min.", "BoltzTraP2, band interpolation and Boltzmann transport, 4 runs (16 atoms, 26 bands): from 5 s (66 irreducible k-points) to 10 s (980 irreducible k-points) on 4 vCPUs (AMD EPYC), summing to 25 s.", "Together these used 2.5 vCPU-hours."]}}